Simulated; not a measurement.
{"formula": "Ca6HfO8", "space_group": "Fm-3m", "property": "point defect", "of": {"defect": "interstitial Hf"}, "method": {"name": "HSE06 supercell at one k-point, with the atoms held where r²SCAN left them after a search in PBEsol, and corrected for its size", "program": "VASP 6.6.1, with our DFT code for the band gap and the permittivities, and pydefect 0.10.1 for the correction", "known_error": "This sort of defect wasn't checked systematically, but donors' levels deeper than 0.1 eV were 0.3 eV from measured ones on average, and anion vacancies' 0.5 eV."}, "notes": ["Where Hf has a partly filled d or f shell, its levels are less sure, since its structures and spins come from semilocal functionals, and a hybrid too can misplace such a shell.", "Each charge's spin was chosen at a k-point that splits degenerate levels, and in PBEsol unless another came close there, so a higher one may be the true one. Only its likeliest places were calculated, so a lower one may have been missed. Only the nearest neighbours are listed, so longer bonds may be left out.", "The remaining notes are on the crystal's structure and ground state.", "The gap in r²SCAN is typically 20 to 30% too narrow, by our tests."], "caution": "Some of these results are doubtful; see the notes after them.", "values": {"host_band_gap_eV": 5.85, "stable_charges": [4, 3, 1, 0, -1], "further_charges_may_be_stable": true, "transition_levels": [{"charges": "+4/+3", "above_valence_band_eV": 4.09, "below_conduction_band_eV": 1.76}, {"charges": "+3/+1", "above_valence_band_eV": 4.47, "below_conduction_band_eV": 1.38}, {"charges": "+1/0", "above_valence_band_eV": 4.87, "below_conduction_band_eV": 0.98}, {"charges": "0/-1", "above_valence_band_eV": 5.71, "below_conduction_band_eV": 0.14}]}, "structure": {"cell": {"a": 9.529}, "sites": [["Ca", "24d", 0, 0.25, 0.25], ["Hf", "4a", 0, 0, 0], ["O", "8c", 0.25, 0.25, 0.25], ["O", "24e", 0.2202, 0, 0]], "relaxed_in": "r²SCAN", "starting_structure": "a calculated one from the Materials Project"}, "ground_state": {"method": "r²SCAN", "program": "our DFT code", "energy_above_hull_meV_per_atom": 12, "magnetic_order": "none"}, "notes_on_the_results": {"notes": ["Charges from +4 to −4 were calculated, in a supercell of 60 atoms whose images lie 9.5 Å apart. There, at one mean-value k-point, away from Γ, VASP relaxed 25 defect structures with PBEsol, and then, with r²SCAN, the best at each charge that the defect held. A relaxation stops, often at its first step in the second functional, once it is predicted to gain under 4 meV more in the first or 8 meV in the second, and that gain is counted. One that runs out of steps may have up to 50 meV left. The size correction (after Kumagai and Oba) uses a static permittivity of 12.4.", "VASP then ran HSE06 on eight of the defect's structures and on the perfect cell, with the atoms held. Those are the states that were stable in r²SCAN or might become so, with any other spin that lay lowest in PBEsol but that neither of the two could hold, and the hybrid hasn't tested any other charge. The valence-band top is the perfect cell's highest level, moved by r²SCAN's step from its k-point to the true top, and the gap of 5.8 eV is HSE06's by our DFT code. These values leave out spin–orbit coupling, which narrows the ground state's gap by 0.04 eV.", "As the Fermi level rises through the gap, the defect's charge goes from +4 to +3, then +1, then 0, then −1. (+4/+3) lies 4.09 eV above the valence-band top and 1.76 eV below the conduction-band bottom. (+3/+1) lies 4.47 eV above the valence-band top and 1.38 eV below the conduction-band bottom. It takes more than one electron at once, but there the charge +2 lies 0.05 eV higher, so near that a negative U isn't shown. (+1/0) lies 4.87 eV above the valence-band top and 0.98 eV below the conduction-band bottom. (0/−1) lies 5.71 eV above the valence-band top and 0.14 eV below the conduction-band bottom.", "Counting from the valence-band top, the study from r²SCAN's energies, in the same gap, has (+4/+3) at 3.99 eV; (+3/+1) at 4.41 eV; (+1/0) at 4.74 eV; (0/−1) at 5.44 eV; (−1/−2) at 5.73 eV.", "At a charge of +4, it has 6 O at 1.99 to 2.42 Å. At a charge of +3, with one unpaired electron and 67% of the atoms' spin on one Hf, it has 3 O at 2.04 Å. At a charge of +1, with three unpaired electrons and 77% of the atoms' spin on one Hf, it has 6 O at 2.43 to 2.66 Å. At a charge of 0, with four unpaired electrons and 71% of the atoms' spin on one Hf, it has 6 O at 2.66 Å. At a charge of −1, with one unpaired electron and 64% of the atoms' spin on one Hf, it has 6 O at 2.62 to 2.66 Å.", "In r²SCAN another spin lay about as low at a charge of 0. The hybrid may not have been run with that spin, so such a charge may be more stable than it seems here.", "HSE06 often makes so wide a gap too narrow, by a few tenths of an eV or, in the widest, by over 2 eV, so levels may lie further from one edge or both than is given, and one just inside the true gap may be missed."]}, "run_times": {"this_property": ["Our DFT code, r²SCAN single point (15 atoms, 4×4×4 k-mesh): 7 s on 4 vCPUs (AMD EPYC).", "Our DFT code, HSE06 single point (15 atoms, 3×3×3 k-mesh): 24 s on 16 vCPUs (AMD EPYC).", "Our DFT code, r²SCAN single point with band energies (15 atoms, 5×5×5 k-mesh, bands at 4 k-points): 7 s on 4 vCPUs (AMD EPYC).", "Our DFT code, r²SCAN DFPT Γ-point phonons, permittivity and Born charges with their ground state (15 atoms, 4×4×4 k-mesh, further k-points of its own for the field's response): 23 s on 16 vCPUs (AMD EPYC).", "pydefect, finite-size charge corrections, 36 runs: 2 to 4 s each on 4 vCPUs (AMD EPYC), summing to 99 s.", "Its runs, timed or not, include those on the perfect crystal, and the semilocal search for the defect's structures."]}}